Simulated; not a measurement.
{"formula": "Pt2GeSi2", "space_group": "P2_1/m", "property": "optical response and colour of a metal", "method": {"name": "r²SCAN", "program": "dft", "known_error": "In our tests on 21 metals, its reflectance near 633 nm missed the measured one by 4 percentage points in the median, but by 19 to 28 in copper, TiN and AuAl₂, and in an earlier test by 38 in VN."}, "notes": ["The spectrum is that of independent particles, without local fields or spin–orbit coupling. The free electrons' damping isn't calculated, but taken as 0.1 eV. The transitions between bands are smeared by 0.1 eV, and their lifetimes, which would smooth peaks and dips, are left out.", "A reflectance is a flat surface's at normal incidence, and the colour is that of its mirror reflection in daylight. They and ε are means over polarisations. The film is free-standing and has that mean ε, and the sunlight is AM1.5G. The sphere is far smaller than the wavelength, and a value for a range is a mean over photon energy.", "The lowest plasmon is taken as the first energy at which ε₁ rises through zero with an ε₂ under 2, or under 5 if that zero is sharp. The strongest peak of energy loss can lie far higher. Over 8 eV ε₁ often grazes zero, so the plasmon can be many eV wide, and another zero could have counted. Its energy hasn't been tested against measurement."], "structure": {"cell": {"a": 6.02, "b": 3.613, "c": 7.864, "beta": 92.35}, "sites": [["Pt", "2e", 0.1851, 0.25, 0.4753], ["Pt", "2e", 0.3006, 0.25, 0.8406], ["Ge", "2e", 0.566, 0.25, 0.3635], ["Si", "2e", 0.6876, 0.25, 0.9629], ["Si", "2e", 0.9166, 0.25, 0.7216]], "relaxed_in": "r²SCAN", "starting_structure": "a calculated one from the Alexandria database"}, "values": {"unscreened_plasma_energy_of_free_electrons_eV": 4.85, "least_unscreened_plasma_energy_over_polarisations_eV": 3.19, "polarisation_of_plasmon_and_onset": "in the direction in which the crystal conducts best", "lowest_plasmon_eV": 19.06, "interband_onset_eV": null, "reflectance_percent": {"450 nm": 49, "550 nm": 53, "633 nm": 55, "650 nm": 56}, "permittivity_at_633_nm": {"ε1": -1.7, "ε2": 20}, "interband_ε2": {"0.5 eV": 40, "0.75 eV": 34, "1 eV": 35, "1.25 eV": 30, "1.5 eV": 24, "2 eV": 19, "3 eV": 13, "5 eV": 9.6}, "plasmonic_quality_−ε1/ε2_at_633_nm": 0.08, "colour_CIELAB": {"L*": 78, "a*": 1, "b*": 4, "C*": 4}, "sunlight_absorbed_by_an_opaque_piece_percent": 41, "daylight_through_a_10_nm_film_percent": 25, "width_of_hyperbolic_range_eV": 0.0, "absorption_of_a_small_sphere_in_water_um2_per_um3": {"400 to 700 nm": 15, "700 to 1350 nm": 5.2}, "mean_interband_ε2_from_800_to_2500_nm": 33}, "ground_state": {"method": "r²SCAN", "program": "dft", "energy_above_hull_meV_per_atom": 107, "magnetic_order": "none"}, "notes_on_the_results": {"notes": ["The free electrons' plasma energy is 4.85 eV (5.5 along a, 5.4 along b and 3.2 perpendicular to the ab plane). The plasmon is given for light polarised in the direction in which the crystal conducts best. That polarisation's ε₁ first rises through zero at 2.99 eV, but with an ε₂ of 12 that is too damped to count as a plasmon. The lowest zero that is sharp, or has little loss, is the plasmon at 19.06 eV.", "For light polarised in the direction in which the crystal conducts best, the ε₂ of the transitions between bands is already over 1 at 0.3 eV, the lowest energy that is looked at, so no onset is given. A clear window, in which it stays under 1 just above the plasmon, is looked for only where the plasmon lies under 5 eV.", "At 633 nm, by axis, ε is −7.8 + 24i along b, −3.4 + 19i at 15° from a and 6.2 + 17i at 13° from c. Depending on the polarisation, the reflectance runs from 46 to 63%, a contrast of 17 points.", "The absorption of a small sphere of it in water has no strong, clear peak between 0.5 and 5 eV, but rises to 55 μm² per μm³ by 5 eV. The sphere's plasmon needs ε₁ near −3.5 and a small ε₂.", "From 0.49 eV to 4.63 eV, ε₁ is negative for one polarisation and positive for another. But to count as hyperbolic it has to be larger in size than ε₂ in both, and no such range is 0.05 eV wide. Within that stretch it comes nearest at 2.30 eV, where ε is −7.0 + 17i along b and 6.6 + 16i at 8° from c."]}, "run_times": {"this_property": ["r²SCAN single point with independent-particle optics (10 atoms, 336 k-points, 168-point k-mesh for the optics, 131 bands, k·p interpolation between the k-points): 1.9 min on 4 vCPUs (Intel Xeon)."]}}